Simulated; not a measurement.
{"formula": "Zr2TaAu", "space_group": "Pmmm", "property": "electric field gradients and quadrupole couplings", "method": {"name": "r²SCAN", "program": "dft", "known_error": "These runs use's own PAW data, which differ from the ground state's."}, "notes": ["The gradients are for atoms at rest. Vzz is the tensor's principal value of largest size. A coupling is the size of eQVzz/h, for the isotope's tabulated quadrupole moment Q (Stone, IAEA, INDC(NDS)-0833, 2021).", "Spin–orbit coupling is left out, which can move the gradients at and beside Ta and Au. In our tests it moved some heavy elements' by next to nothing, and Bi's in Bi₂Se₃ by over half."], "caution": "Some of these results are doubtful; see the notes after them.", "structure": {"cell": {"a": 3.243, "b": 3.561, "c": 6.95}, "sites": [["Zr", "2q", 0, 0, 0.2467], ["Ta", "1f", 0.5, 0.5, 0], ["Au", "1h", 0.5, 0.5, 0.5]], "relaxed_in": "r²SCAN", "starting_structure": "a calculated one from the Alexandria database"}, "values": {"sites": {"Zr": {"Vzz_1e21_V_per_m2": 1.59, "asymmetry": 0.74, "isotope": "91Zr", "quadrupole_coupling_size_MHz": 6.78, "highest_NQR_line_MHz": 1.87}, "Ta": {"Vzz_1e21_V_per_m2": 26.3, "asymmetry": 0.59, "isotope": "181Ta", "quadrupole_coupling_size_MHz": 2013, "highest_NQR_line_MHz": 415}, "Au": {"Vzz_1e21_V_per_m2": -23.4, "asymmetry": 0.54, "Vzz_axis": "along c", "isotope": "197Au", "quadrupole_coupling_size_MHz": 309, "highest_NQR_line_MHz": 162}}}, "ground_state": {"method": "r²SCAN", "program": "dft", "energy_above_hull_meV_per_atom": 87, "magnetic_order": "none"}, "notes_on_the_results": {"notes": ["By Löwdin's projections in the DFT code, Au's d orbitals hold 9.55 electrons, and dxy + dx²−y² − (dxz + dyz)/2 − dz² is +0.02, with z along the axis of Vzz. These counts move charge from anions to cations, so they compare only between sites with like neighbours, and to about 0.03 electron. A positive imbalance makes Vzz more positive, but uneven p orbitals, which aren't counted, often outweigh it.", "The gradient at Au is less sure than the known error says. Those of linear gold(I) were 11 to 38% too small, and those of square-planar gold(III) up to 1.9 mm/s off, most of all where the measured one is near zero.", "At Zr and Ta, a coarser mesh of k-points may change the gradient by up to a quarter, or by 0.04 × 10²¹ V/m² where it is small."]}, "run_times": {"this_property": ["r²SCAN single point with electric field gradients (4 atoms, 11,968 k-points): 3.6 min on 4 vCPUs (Intel Xeon).", "r²SCAN single point with electric field gradients on a coarser k-mesh as a check (4 atoms, 4,896 k-points): 1.8 min on 4 vCPUs (Intel Xeon).", "r²SCAN single point (4 atoms, 2,548 k-points): 29 s on 4 vCPUs (AMD EPYC).", "Together these used 24 vCPU-minutes."]}}